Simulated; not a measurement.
{"formula": "ZnTe", "space_group": "P6_3mc", "property": "vacancy", "of": {"defect": "Zn vacancy", "charge": 0}, "method": {"name": "r²SCAN+rVV10 supercell, relaxed in a fixed cell", "program": "dft", "known_error": "In 25 pure metals the vacancy's energy was 0.3 eV from the measured one on average and up to 1.1 eV off, and five vacancies other than O's in compounds with a gap were 0.2 to 1.1 eV too low; no alloy or metallic compound was checked, and of magnetic compounds only two oxides, whose O vacancies were 0.3 and 0.9 eV too high."}, "notes": ["It is in a supercell of 72 atoms that repeats every 12.9 Å.", "In the compound the chemical potential of Zn is at most its element's, and wherever it is lower, the vacancy costs less by as much.", "A hybrid might put the form with bonded anions lowest, since a functional without exact exchange favours holes that are spread out. HSE with 34.5% exact exchange and spin–orbit coupling puts the Te–Te pair of CdTe's Cd vacancy 0.52 eV under the tetrahedral form (Kavanagh et al., arXiv:2103.00984).", "This functional tends to spread holes that may really be localised, with a distortion and a deep level, and no starting structure was made to localise a single one.", "Only the neutral defect was calculated, though in a crystal with a gap a charged one may cost less.", "The values leave out spin–orbit coupling.", "The remaining notes are on the crystal's structure and ground state.", "A real form can lie above another if it is made at high pressure or temperature. DFT can also misrank two forms, as r²SCAN puts rutile above anatase, and hcp Co above bcc.", "The gap in r²SCAN+rVV10 is typically 20 to 30% too narrow, by our tests.", "With spin–orbit coupling a gap in r²SCAN+rVV10 is usually too narrow, so it needn't be nearer the real one than the gap without."], "values": {"formation_energy_with_its_atom_put_in_its_element_eV": 2.41, "the_same_with_no_atom_moved_eV": 2.71, "element_as": "hcp Zn (space group P6_3/mmc)", "change_of_net_moment_muB": 0.0}, "structure": {"cell": {"a": 4.288, "c": 7.065}, "sites": [["Zn", "2b", "1/3", "2/3", 0], ["Te", "2b", "1/3", "2/3", 0.3732]], "relaxed_in": "r²SCAN+rVV10", "starting_structure": "a measured one from the Crystallography Open Database"}, "ground_state": {"method": "r²SCAN+rVV10", "program": "dft", "energy_above_hull_meV_per_atom": 6, "magnetic_order": "none"}, "notes_on_the_results": {"notes": ["Relaxing moves the nearest atoms: 4 Te by 0.17 Å inwards on average.", "The crystal's gap in r²SCAN+rVV10 is 1.88 eV, and the vacancy leaves 2.0 holes in the valence band or near it. Electrons or holes crowd the band of so small a cell, and an estimate of that, 0.08 eV, has been taken off the energy.", "A learned potential (PET-OMat) gave DFT its first guess, and found no other low minimum by pushing the atoms around this vacancy. Two further starting structures for DFT had a new bond between two of the vacancy's anions. Those gave no clearly lower form. Also relaxed: the same site from a starting structure with bonded anions, 0.65 eV higher (its largest move is Te's 0.70 Å and its shortest new contact is Te–Te at 2.89 Å).", "The remaining notes are on the crystal's structure and ground state.", "The crystal lies 6 meV per atom above another structure of this formula, a measured one (COD 1540181) in space group F-43m."]}, "run_times": {"this_property": ["The learned potential PET-OMat, relaxations of a supercell with a vacancy (71 atoms, 1 defect position): 50 s on 16 vCPUs (AMD EPYC).", "r²SCAN+rVV10 relaxation in a fixed cell, 4 runs (2×2×2 k-mesh): from 41 s (71 atoms, 4 steps) to 1.9 min (71 atoms, 8 steps) on 16 vCPUs (AMD EPYC), summing to 4.3 min.", "r²SCAN+rVV10 single point, 8 runs (71 atoms): from 39 s (2×2×2 k-mesh) to 1.7 min (2×2×2 k-mesh, spin-polarised) on 16 vCPUs (AMD EPYC), summing to 10 min.", "r²SCAN+rVV10 single point, 2 runs (4 atoms): 6 s (324 k-points) and 6 s (144 k-points) on 4 vCPUs (AMD EPYC).", "Together these used 4.1 vCPU-hours.", "Its runs, timed or not, include those on the perfect crystal, but not any shared ones behind its element's energy."]}}